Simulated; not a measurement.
{"subject": "A step of wet etching: the Si–P bond of SiH₂(OH)–PH₂, attacked in water by H₂O₂ with HF, as an oxidant, with 3 further water molecules", "context": "The cluster is a free molecule that stands for one site of phosphorus-doped silicon, with no lattice to hold it. The etchant is met in mixtures of HF and H₂O₂. Clusters and etchants are crossed systematically, so this needn't be a workable etch, and one step's rate isn't a film's etch rate.", "cluster_smiles": "O[SiH2:1][PH2:2]", "etchant_smiles": "[OH:3][OH:4].F", "numbered_atoms": "1 is the centre, 2 leaves it, and 3 or an atom like it attacks, and parts from 4. Protons on N, O, S and halogens are free to move, so the names are of the starting forms.", "total_charge": 0, "method": {"search": "A learned potential (OrbMol-v2), with a correction for the solvent that we fitted to DFT, searched at random for the complexes, intermediates and saddles, with protons passing directly or by way of the other molecules. It kept only paths on which the named etchant breaks the named bond, though a water may bind the centre too, and which leave the cluster's other bonds whole. So an attack by another of the molecules, on another bond or on a capping group may be faster. Most of that search ran on a quicker network that we taught to copy the potential, which then refined the lowest. A further search sought only a 1,2-shift, in which the oxidant's O binds one end of the bond, and the other end moves on to it as the oxidant splits. All structures are closed shells, so no path by way of radicals, or of the solid's own electrons and holes, was searched.", "structures_and_vibrations": "B3LYP-D4 in PySCF, in a C-PCM continuum of water with SMD's radii (but at least 2 Å for metals), then converged the lowest candidates, followed each saddle downhill to both its ends by relaxations in short steps, and gave the vibrations, by differences of its forces. Its basis is def2-SVP on H to F, and def2-TZVP on heavier atoms without the main groups' f functions, with diffuse functions on N, chalcogens and halogens. Every structure, vibration and energy here is from DFT or beyond. ", "energies": "Final energies are single points by PySCF, in the def2-TZVPD basis with density fitting, in SMD's continuum of water at 25 °C, with SMD18's radii for Br and I and at least 2 Å for each metal. Elements past Kr have def2's scalar-relativistic core potentials, and there is no other relativity, no spin–orbit coupling and no counterpoise correction. The second continuum is C-PCM, with 1.2 times the van der Waals radii (1.32 Å for H, and at least 2.4 Å for metals) and no surface tensions. The values in a vacuum are on the same structures. There most ions with two or more negative charges don't bind their last electrons, which only the basis holds in. CCSD(T) is a composite estimate of its basis limit in a vacuum, with ωB97M-V's solvation energy added: Hartree–Fock in quadruple zeta, MP2's correlation extrapolated from triple and quadruple zeta (both by PySCF), and Psi4's DLPNO-CCSD(T) less its local MP2 in triple zeta, with its normal cut-offs, but for a tight one on pairs and looser ones on triples. The bases are jun-cc-pV(n+d)Z for H, B to F and Al to Cl, cc-pwCVnZ for the d block, and aug-cc-pwCVnZ less its highest diffuse shell for the heavier p block, with core potentials from Cu on. The d block's outer cores and the heavier p block's d shells are correlated, and other cores are frozen. On 14 small reactions of ours, the local approximation was 0.014 eV (0.6% of their mean size) from canonical CCSD(T) on average, and at most 0.04 eV (3%), and bound every complex a little too weakly.", "charges_and_bond_orders": "Charges, Wiberg's bond orders (both in intrinsic atomic orbitals) and frontier levels are ωB97M-V's in SMD. Atoms are numbered by their lines in that point's own structure, and angles are in degrees.", "free_energies": "A free energy adds to each method's energy the zero-point and thermal terms of a rigid rotor and harmonic oscillator, with Grimme's free-rotor entropy for soft modes, at 1 mol/L. Each state is the lowest arrangement that was found for it, with no symmetry number or entropy of conformers, so values are for one bond. Changes of conformer and of hydrogen bonds, the moves of protons away from an intermediate's centre or within the reactants' and products' complexes, and a metal's uptake of water are all taken to be fast.", "barriers_and_rates": "The barrier is the largest rise in free energy along the path, from the separate reactants, their complex, or any intermediate that is reached before that rise's top. B3LYP-D4, with estimated thermal terms, judges which minima off the path are so reached. But where such a minimum seemed deep enough to raise the barrier, and its way in lay within about 30 kJ/mol of that top, ωB97M-V at 25 °C settles it for all methods. Every method's barrier is along the path that is lowest by ωB97M-V, which needn't be its own lowest. Rates are Eyring's, with no tunnelling or recrossing. The continuum is that of pure water at 25 °C at every temperature, which is a rough stand-in for a hot or concentrated bath, and its own entropy is counted in the energy. Bringing molecules together costs a gas's entropy here, so a barrier from the separate reactants probably grows too fast with temperature, by roughly 15 kJ/mol in 100 K, and these rates give no reliable activation energy."}, "known_errors": "These calculations missed their check against measurements, in every method. On 31 measured rates of molecules in water, ωB97M-V's barriers are 13 kJ/mol (17%) off on average, which is over a hundredfold in rate. It orders 49 of 53 clearly different pairs of molecules' rates rightly, but its differences are about as far off as the measured ones are large. Against 19 etch rates of Si, Ge and their compounds, each taken as one site's barrier, it's 27 kJ/mol (30%) off, and orders only 16 of 21 clear pairs rightly, so it doesn't predict selectivities. Its 22 activation energies are 30 kJ/mol (51%) too low on average. No molecule tested an oxidation, fluoride's attack on Si, or any bond of Si or Ge but Si–O, and nothing tested HfO₂, ZrO₂, a low-k film or any III–V compound but AlN. In our oxidations by peroxides, ωB97M-V is on average 14 kJ/mol (about 12% of the barrier) above CCSD(T) at 100 highest saddles whose O–O is over 1.7 Å, by up to 49, but on average level with it at 292 shorter ones. So a barrier with a long O–O is probably too high, and its choice between two mechanisms with unlike O–O lengths is unreliable. The products' complex is the lowest oxidised form that was found, which may lie further steps beyond the last saddle. In our own tests, three new searches in place of the one, with an earlier and less thorough way of following them up, moved 102 barriers by 4 kJ/mol (6%) on average, 13 of them by over 10, and by at most 26. Converging and vibrating the structures again in a triple-zeta basis on every atom moved 21 smaller cases' barriers by 1.2 kJ/mol (1.4%) on average, and by at most 4. The forces leave out the grid's response. Adding it, on a finer grid, moved 34 structures' free energies by 0.3 kJ/mol on average (0.4% of a typical barrier), and by at most 3.", "separate_reactants": {"about": "The zero of every level is the cluster alone at 1 mol/L, and the etchant together with its waters at 1 mol/L, each in the continuum. That leaves out the coming together of HF and H₂O₂ from a dilute bath, whose free energy is +10 kJ/mol by ωB97M-V at 1 mol/L, from three waters round each.", "cluster": {"centre": "Si2", "centre's_charge": 1.01, "centre's_neighbours": [{"atoms": "Si2–P3", "group": "PH₂, which leaves", "length_ang": 2.26, "bond_order": 0.98, "charge": -0.17}, {"atoms": "Si2–O1", "group": "OH", "length_ang": 1.663, "bond_order": 0.74, "charge": -0.91, "hydrogen_bonds_accepted": 0, "angle_from_the_leaving_atom": 115}, {"atoms": "Si2–H5", "group": "H", "length_ang": 1.486, "bond_order": 0.89, "charge": -0.18, "angle_from_the_leaving_atom": 107}, {"atoms": "Si2–H6", "group": "H", "length_ang": 1.48, "bond_order": 0.92, "charge": -0.16, "angle_from_the_leaving_atom": 109}], "highest_filled_eV": -9.436, "lowest_empty_eV": 1.012}, "etchant_with_its_waters": {"molecules": "H₂O₂ + HF + 3 H₂O", "highest_filled_eV": -10.851}}, "mechanism": "oxidation in several steps", "lowest_path_found": [{"point": "the reactants' complex", "molecules": "SiH₅PO + H₂O₂ + HF + 3 H₂O", "free_energy_at_25_C_kJ_per_mol": {"ωB97M-V": 22.9, "PBE0-D3(BJ)": 13.9, "r²SCAN-D4": 16.8, "LC-ωPBE-D3(BJ)": 19.3, "CCSD(T)": 23.9, "ωB97M-V in C-PCM": 21.3}, "energy_without_thermal_terms_by_ωB97M-V_kJ_per_mol": -26.9, "centre": "Si2", "centre's_charge": 1.01, "centre's_neighbours": [{"atoms": "Si2–P3", "group": "PH₂, which leaves", "length_ang": 2.268, "bond_order": 0.94, "charge": -0.16}, {"atoms": "Si2–O1", "group": "OH", "length_ang": 1.657, "bond_order": 0.75, "charge": -0.9, "hydrogen_bonds_accepted": 1, "angle_from_the_leaving_atom": 109}, {"atoms": "Si2–H11", "group": "H", "length_ang": 1.48, "bond_order": 0.92, "charge": -0.16, "angle_from_the_leaving_atom": 108}, {"atoms": "Si2–H12", "group": "H", "length_ang": 1.485, "bond_order": 0.89, "charge": -0.17, "angle_from_the_leaving_atom": 112}]}, {"point": "saddle 1", "what": "Between the two ends of its descents, Si2–O5 forms, H16 moves from O5 to O8 and H17 moves from F6 to O1.", "unstable_mode_per_cm": "490i", "that_mode_mostly_changes": ["O5–H16", "O8–H16"], "free_energy_at_25_C_kJ_per_mol": {"ωB97M-V": 49.2, "PBE0-D3(BJ)": 45.0, "r²SCAN-D4": 39.1, "LC-ωPBE-D3(BJ)": 44.2, "CCSD(T)": 56.4, "ωB97M-V in C-PCM": 48.2}, "energy_without_thermal_terms_by_ωB97M-V_kJ_per_mol": 14.9, "centre": "Si2", "centre's_charge": 0.97, "centre's_neighbours": [{"atoms": "Si2–P3", "group": "PH₂, which leaves", "length_ang": 2.268, "bond_order": 0.96, "charge": -0.17}, {"atoms": "Si2–O1", "group": "OH", "length_ang": 1.809, "bond_order": 0.5, "charge": -0.83, "hydrogen_bonds_accepted": 1, "angle_from_the_leaving_atom": 97}, {"atoms": "Si2–O5", "group": "O(O)", "length_ang": 1.979, "bond_order": 0.36, "charge": -0.46, "hydrogen_bonds_accepted": 1, "angle_from_the_leaving_atom": 92}, {"atoms": "Si2–H11", "group": "H", "length_ang": 1.483, "bond_order": 0.88, "charge": -0.2, "angle_from_the_leaving_atom": 120}, {"atoms": "Si2–H12", "group": "H", "length_ang": 1.482, "bond_order": 0.87, "charge": -0.19, "angle_from_the_leaving_atom": 117}], "other_changing_bonds": [{"atoms": "O1–H17", "length_ang": 1.335, "bond_order": 0.32}, {"atoms": "O5–H16", "length_ang": 1.244, "bond_order": 0.39}, {"atoms": "F6–H17", "length_ang": 1.052, "bond_order": 0.5}, {"atoms": "O8–H16", "length_ang": 1.177, "bond_order": 0.45}], "other_imaginary_modes_counted_as_real_per_cm": ["6i"]}, {"point": "intermediate 1", "what": "an adduct", "molecules": "SiH₇PO₃ + HF + 3 H₂O", "free_energy_at_25_C_kJ_per_mol": {"ωB97M-V": 43.4, "PBE0-D3(BJ)": 46.2, "r²SCAN-D4": 44.7, "LC-ωPBE-D3(BJ)": 44.8, "CCSD(T)": 46.4, "ωB97M-V in C-PCM": 43.9}, "energy_without_thermal_terms_by_ωB97M-V_kJ_per_mol": 0.7, "centre": "Si2", "centre's_charge": 0.97, "centre's_neighbours": [{"atoms": "Si2–P3", "group": "PH₂, which leaves", "length_ang": 2.269, "bond_order": 0.96, "charge": -0.17}, {"atoms": "Si2–O1", "group": "OH₂", "length_ang": 2.402, "bond_order": 0.17, "charge": -0.72, "hydrogen_bonds_accepted": 1, "angle_from_the_leaving_atom": 82}, {"atoms": "Si2–O5", "group": "O(O)", "length_ang": 1.738, "bond_order": 0.61, "charge": -0.56, "hydrogen_bonds_accepted": 0, "angle_from_the_leaving_atom": 104}, {"atoms": "Si2–H11", "group": "H", "length_ang": 1.477, "bond_order": 0.9, "charge": -0.18, "angle_from_the_leaving_atom": 118}, {"atoms": "Si2–H12", "group": "H", "length_ang": 1.476, "bond_order": 0.9, "charge": -0.16, "angle_from_the_leaving_atom": 115}]}, {"point": "saddle 2", "what": "Between the two ends of its descents, P3–O4 forms, Si2–P3 breaks, O4–O5 breaks, H15 moves from O1 to O8, H17 moves from F6 to O5 and H21 moves from O8 to F6.", "unstable_mode_per_cm": "425i", "that_mode_mostly_changes": ["O4–O5", "P3–O4"], "free_energy_at_25_C_kJ_per_mol": {"ωB97M-V": 95.9, "PBE0-D3(BJ)": 80.5, "r²SCAN-D4": 48.8, "LC-ωPBE-D3(BJ)": 112.4, "CCSD(T)": 85.4, "ωB97M-V in C-PCM": 93.6}, "energy_without_thermal_terms_by_ωB97M-V_kJ_per_mol": 52.5, "centre": "Si2", "centre's_charge": 1.09, "centre's_neighbours": [{"atoms": "Si2–P3", "group": "PH₂, which leaves", "length_ang": 2.396, "bond_order": 0.69, "charge": -0.21}, {"atoms": "Si2–O1", "group": "OH₂", "length_ang": 1.867, "bond_order": 0.43, "charge": -0.71, "hydrogen_bonds_accepted": 0, "angle_from_the_leaving_atom": 176}, {"atoms": "Si2–O4", "group": "O(O)", "length_ang": 1.704, "bond_order": 0.66, "charge": -0.56, "hydrogen_bonds_accepted": 0, "angle_from_the_leaving_atom": 79}, {"atoms": "Si2–H11", "group": "H", "length_ang": 1.484, "bond_order": 0.86, "charge": -0.2, "angle_from_the_leaving_atom": 92}, {"atoms": "Si2–H12", "group": "H", "length_ang": 1.481, "bond_order": 0.87, "charge": -0.2, "angle_from_the_leaving_atom": 94}], "other_changing_bonds": [{"atoms": "P3–O4", "length_ang": 2.667, "bond_order": 0.15}, {"atoms": "O4–O5", "length_ang": 1.625, "bond_order": 0.82}, {"atoms": "O5–H17", "length_ang": 1.37, "bond_order": 0.28}, {"atoms": "F6–H17", "length_ang": 1.033, "bond_order": 0.53}], "other_imaginary_modes_counted_as_real_per_cm": ["91i"]}, {"point": "the products' complex", "molecules": "SiH₃OF + H₃PO + 4 H₂O", "free_energy_at_25_C_kJ_per_mol": {"ωB97M-V": -418.3, "PBE0-D3(BJ)": -405.2, "r²SCAN-D4": -420.6, "LC-ωPBE-D3(BJ)": -421.8, "CCSD(T)": -434.2, "ωB97M-V in C-PCM": -422.0}, "energy_without_thermal_terms_by_ωB97M-V_kJ_per_mol": -470.1, "centre": "Si2", "centre's_charge": 1.44, "centre's_neighbours": [{"atoms": "Si2–P3", "group": "PH₃(O), which leaves", "length_ang": 4.221, "bond_order": 0, "charge": 1.26}, {"atoms": "Si2–O1", "group": "OH", "length_ang": 1.619, "bond_order": 0.85, "charge": -0.94, "hydrogen_bonds_accepted": 0}, {"atoms": "Si2–F6", "group": "F", "length_ang": 1.633, "bond_order": 0.59, "charge": -0.6, "hydrogen_bonds_accepted": 0}, {"atoms": "Si2–H11", "group": "H", "length_ang": 1.477, "bond_order": 0.87, "charge": -0.21}, {"atoms": "Si2–H12", "group": "H", "length_ang": 1.474, "bond_order": 0.89, "charge": -0.19}]}], "barrier": {"at_25_C_kJ_per_mol": {"ωB97M-V": 95.9, "PBE0-D3(BJ)": 80.5, "r²SCAN-D4": 48.8, "LC-ωPBE-D3(BJ)": 112.4, "CCSD(T)": 85.4, "ωB97M-V in C-PCM": 93.6}, "range_over_the_methods_kJ_per_mol": 63.6, "that_range_as_percent_of_ωB97M-V's_barrier": 66, "by_ωB97M-V_it_runs": "from the separate reactants to saddle 2", "its_parts_by_ωB97M-V_kJ_per_mol": {"energy_in_a_vacuum": 35.8, "the_continuum": 16.6, "zero_point_energy": -2.4, "thermal_enthalpy": 3.1, "minus_T_times_entropy": 42.8}, "the_same_rise_by_the_structures'_B3LYP-D4_kJ_per_mol": 75.8}, "rates": [{"celsius": 25, "barrier_by_ωB97M-V_kJ_per_mol": 95.9, "log10_of_the_rate_per_second_with_1_mol_per_L_of_etchant_with_its_parts_together": {"ωB97M-V": -4.0, "PBE0-D3(BJ)": -1.3, "r²SCAN-D4": 4.2, "LC-ωPBE-D3(BJ)": -6.9, "CCSD(T)": -2.2, "ωB97M-V in C-PCM": -3.6}}, {"celsius": 80, "barrier_by_ωB97M-V_kJ_per_mol": 104.6, "log10_of_the_rate_per_second_with_1_mol_per_L_of_etchant_with_its_parts_together": {"ωB97M-V": -2.6, "PBE0-D3(BJ)": -0.3, "r²SCAN-D4": 4.4, "LC-ωPBE-D3(BJ)": -5.0, "CCSD(T)": -1.0, "ωB97M-V in C-PCM": -2.3}}], "another_path": {"mechanism": "oxidation in several steps", "points": ["the reactants' complex", {"point": "saddle 3", "what": "Between the two ends of its descents, Si2–F6 forms, P3–O4 forms, O4–O5 breaks and H17 moves from F6 to O5.", "unstable_mode_per_cm": "521i", "that_mode_mostly_changes": ["O4–O5", "P3–O4", "O5–H17"], "free_energy_at_25_C_kJ_per_mol": {"ωB97M-V": 111.9, "PBE0-D3(BJ)": 90.0, "r²SCAN-D4": 60.9, "LC-ωPBE-D3(BJ)": 127.8, "CCSD(T)": 99.5, "ωB97M-V in C-PCM": 107.2}, "energy_without_thermal_terms_by_ωB97M-V_kJ_per_mol": 69.7, "centre": "Si2", "centre's_charge": 1.02, "centre's_neighbours": [{"atoms": "Si2–P3", "group": "PH₂(O), which leaves", "length_ang": 2.279, "bond_order": 0.9, "charge": -0.02}, {"atoms": "Si2–O1", "group": "OH", "length_ang": 1.642, "bond_order": 0.79, "charge": -0.94, "hydrogen_bonds_accepted": 0, "angle_from_the_leaving_atom": 110}, {"atoms": "Si2–H11", "group": "H", "length_ang": 1.481, "bond_order": 0.91, "charge": -0.17, "angle_from_the_leaving_atom": 112}, {"atoms": "Si2–H12", "group": "H", "length_ang": 1.485, "bond_order": 0.89, "charge": -0.19, "angle_from_the_leaving_atom": 105}], "other_changing_bonds": [{"atoms": "P3–O4", "length_ang": 2.368, "bond_order": 0.26}, {"atoms": "O4–O5", "length_ang": 1.68, "bond_order": 0.76}, {"atoms": "O5–H17", "length_ang": 1.357, "bond_order": 0.29}, {"atoms": "F6–H17", "length_ang": 1.039, "bond_order": 0.52}]}, {"point": "intermediate 2", "what": "an adduct, after the oxidant has split", "molecules": "SiH₆PO₂F + 4 H₂O", "free_energy_at_25_C_kJ_per_mol": {"ωB97M-V": -323.0, "PBE0-D3(BJ)": -320.1, "r²SCAN-D4": -325.9, "LC-ωPBE-D3(BJ)": -333.9, "CCSD(T)": -325.9, "ωB97M-V in C-PCM": -327.9}, "energy_without_thermal_terms_by_ωB97M-V_kJ_per_mol": -380.7, "centre": "Si2", "centre's_charge": 1.1, "centre's_neighbours": [{"atoms": "Si2–P3", "group": "PH₂(O), which leaves", "length_ang": 2.336, "bond_order": 0.73, "charge": 0.89}, {"atoms": "Si2–O1", "group": "OH", "length_ang": 1.746, "bond_order": 0.58, "charge": -0.9, "hydrogen_bonds_accepted": 1, "angle_from_the_leaving_atom": 93}, {"atoms": "Si2–F6", "group": "F", "length_ang": 1.812, "bond_order": 0.38, "charge": -0.65, "hydrogen_bonds_accepted": 1, "angle_from_the_leaving_atom": 79}, {"atoms": "Si2–H11", "group": "H", "length_ang": 1.477, "bond_order": 0.9, "charge": -0.18, "angle_from_the_leaving_atom": 117}, {"atoms": "Si2–H12", "group": "H", "length_ang": 1.482, "bond_order": 0.9, "charge": -0.18, "angle_from_the_leaving_atom": 115}]}, {"point": "saddle 4", "what": "Between the two ends of its descents, H16 moves from O5 to O4.", "unstable_mode_per_cm": "639i", "that_mode_mostly_changes": ["O4–H16", "O5–H16"], "free_energy_at_25_C_kJ_per_mol": {"ωB97M-V": -323.2, "PBE0-D3(BJ)": -324.7, "r²SCAN-D4": -332.1, "LC-ωPBE-D3(BJ)": -336.8, "CCSD(T)": -325.0, "ωB97M-V in C-PCM": -327.1}, "energy_without_thermal_terms_by_ωB97M-V_kJ_per_mol": -375.7, "note": "By ωB97M-V, with the thermal terms, it lies under a neighbouring minimum, and so is no barrier from that side.", "centre": "Si2", "centre's_charge": 1.08, "centre's_neighbours": [{"atoms": "Si2–P3", "group": "PH₂(O), which leaves", "length_ang": 2.332, "bond_order": 0.74, "charge": 0.91}, {"atoms": "Si2–O1", "group": "OH", "length_ang": 1.753, "bond_order": 0.57, "charge": -0.9, "hydrogen_bonds_accepted": 1, "angle_from_the_leaving_atom": 93}, {"atoms": "Si2–F6", "group": "F", "length_ang": 1.813, "bond_order": 0.38, "charge": -0.65, "hydrogen_bonds_accepted": 1, "angle_from_the_leaving_atom": 81}, {"atoms": "Si2–H11", "group": "H", "length_ang": 1.478, "bond_order": 0.9, "charge": -0.19, "angle_from_the_leaving_atom": 118}, {"atoms": "Si2–H12", "group": "H", "length_ang": 1.482, "bond_order": 0.89, "charge": -0.19, "angle_from_the_leaving_atom": 115}], "other_changing_bonds": [{"atoms": "O4–H16", "length_ang": 1.243, "bond_order": 0.38}, {"atoms": "O5–H16", "length_ang": 1.177, "bond_order": 0.46}]}, {"point": "intermediate 3", "what": "an adduct, after the oxidant has split", "molecules": "SiH₅PO₂F⁻ + H₃O⁺ + 3 H₂O", "free_energy_at_25_C_kJ_per_mol": {"ωB97M-V": -339.4, "PBE0-D3(BJ)": -344.3, "r²SCAN-D4": -352.0, "LC-ωPBE-D3(BJ)": -349.5, "CCSD(T)": -343.6, "ωB97M-V in C-PCM": -340.2}, "energy_without_thermal_terms_by_ωB97M-V_kJ_per_mol": -402.9, "centre": "Si2", "centre's_charge": 1.21, "centre's_neighbours": [{"atoms": "Si2–P3", "group": "PH₂(O), which leaves", "length_ang": 2.444, "bond_order": 0.59, "charge": 0.83}, {"atoms": "Si2–O1", "group": "OH", "length_ang": 1.698, "bond_order": 0.66, "charge": -0.86, "hydrogen_bonds_accepted": 1, "angle_from_the_leaving_atom": 90}, {"atoms": "Si2–F6", "group": "F", "length_ang": 1.707, "bond_order": 0.47, "charge": -0.66, "hydrogen_bonds_accepted": 0, "angle_from_the_leaving_atom": 174}, {"atoms": "Si2–H11", "group": "H", "length_ang": 1.492, "bond_order": 0.83, "charge": -0.22, "angle_from_the_leaving_atom": 80}, {"atoms": "Si2–H12", "group": "H", "length_ang": 1.484, "bond_order": 0.85, "charge": -0.22, "angle_from_the_leaving_atom": 88}]}, {"point": "saddle 5", "what": "Between the two ends of its descents, Si2–P3 breaks.", "unstable_mode_per_cm": "126i", "that_mode_mostly_changes": ["Si2–P3"], "free_energy_at_25_C_kJ_per_mol": {"ωB97M-V": -309.3, "PBE0-D3(BJ)": -303.3, "r²SCAN-D4": -314.0, "LC-ωPBE-D3(BJ)": -308.5, "CCSD(T)": -309.5, "ωB97M-V in C-PCM": -305.3}, "energy_without_thermal_terms_by_ωB97M-V_kJ_per_mol": -359.4, "centre": "Si2", "centre's_charge": 1.33, "centre's_neighbours": [{"atoms": "Si2–P3", "group": "PH₂(O), which leaves", "length_ang": 2.861, "bond_order": 0.27, "charge": 0.67}, {"atoms": "Si2–O1", "group": "OH", "length_ang": 1.659, "bond_order": 0.74, "charge": -0.92, "hydrogen_bonds_accepted": 0, "angle_from_the_leaving_atom": 78}, {"atoms": "Si2–F6", "group": "F", "length_ang": 1.638, "bond_order": 0.58, "charge": -0.6, "hydrogen_bonds_accepted": 0, "angle_from_the_leaving_atom": 81}, {"atoms": "Si2–H11", "group": "H", "length_ang": 1.494, "bond_order": 0.83, "charge": -0.24, "angle_from_the_leaving_atom": 179}, {"atoms": "Si2–H12", "group": "H", "length_ang": 1.474, "bond_order": 0.86, "charge": -0.2, "angle_from_the_leaving_atom": 76}], "other_imaginary_modes_counted_as_real_per_cm": ["95i", "16i"]}, "the products' complex"], "barrier_at_25_C_kJ_per_mol": {"ωB97M-V": 111.9, "PBE0-D3(BJ)": 90.0, "r²SCAN-D4": 60.9, "LC-ωPBE-D3(BJ)": 127.8, "CCSD(T)": 99.5, "ωB97M-V in C-PCM": 107.2}}, "a_third_path": {"mechanism": "oxidation in several steps", "points": ["the reactants' complex", {"point": "saddle 6", "what": "Between the two ends of its descents, P3–O4 forms, O4–O5 breaks, H15 moves from O4 to O5 and H17 moves from F6 to O5.", "unstable_mode_per_cm": "680i", "that_mode_mostly_changes": ["O5–H17", "F6–H17", "O4–O5", "P3–O4"], "free_energy_at_25_C_kJ_per_mol": {"ωB97M-V": 112.2, "PBE0-D3(BJ)": 85.3, "r²SCAN-D4": 54.2, "LC-ωPBE-D3(BJ)": 126.1, "CCSD(T)": 97.7, "ωB97M-V in C-PCM": 105.6}, "energy_without_thermal_terms_by_ωB97M-V_kJ_per_mol": 77.0, "centre": "Si2", "centre's_charge": 1.03, "centre's_neighbours": [{"atoms": "Si2–P3", "group": "PH₂(O), which leaves", "length_ang": 2.268, "bond_order": 0.91, "charge": -0.0}, {"atoms": "Si2–O1", "group": "OH", "length_ang": 1.647, "bond_order": 0.77, "charge": -0.91, "hydrogen_bonds_accepted": 1, "angle_from_the_leaving_atom": 109}, {"atoms": "Si2–H11", "group": "H", "length_ang": 1.482, "bond_order": 0.91, "charge": -0.17, "angle_from_the_leaving_atom": 107}, {"atoms": "Si2–H12", "group": "H", "length_ang": 1.48, "bond_order": 0.91, "charge": -0.16, "angle_from_the_leaving_atom": 111}], "other_changing_bonds": [{"atoms": "P3–O4", "length_ang": 2.331, "bond_order": 0.29}, {"atoms": "O4–O5", "length_ang": 1.696, "bond_order": 0.73}, {"atoms": "O5–H17", "length_ang": 1.207, "bond_order": 0.42}, {"atoms": "F6–H17", "length_ang": 1.141, "bond_order": 0.41}], "other_imaginary_modes_counted_as_real_per_cm": ["6i"]}, {"point": "intermediate 4", "what": "an intermediate with the bond whole, after the oxidant has split", "molecules": "SiH₅PO₂ + HF + 4 H₂O", "free_energy_at_25_C_kJ_per_mol": {"ωB97M-V": -304.6, "PBE0-D3(BJ)": -315.1, "r²SCAN-D4": -319.6, "LC-ωPBE-D3(BJ)": -320.6, "CCSD(T)": -315.6, "ωB97M-V in C-PCM": -308.9}, "energy_without_thermal_terms_by_ωB97M-V_kJ_per_mol": -363.2, "centre": "Si2", "centre's_charge": 0.99, "centre's_neighbours": [{"atoms": "Si2–P3", "group": "PH₂(O), which leaves", "length_ang": 2.299, "bond_order": 0.81, "charge": 0.98}, {"atoms": "Si2–O1", "group": "OH", "length_ang": 1.639, "bond_order": 0.8, "charge": -0.91, "hydrogen_bonds_accepted": 1, "angle_from_the_leaving_atom": 107}, {"atoms": "Si2–H11", "group": "H", "length_ang": 1.477, "bond_order": 0.92, "charge": -0.14, "angle_from_the_leaving_atom": 107}, {"atoms": "Si2–H12", "group": "H", "length_ang": 1.48, "bond_order": 0.91, "charge": -0.15, "angle_from_the_leaving_atom": 106}]}, {"point": "saddle 7", "what": "Between the two ends of its descents, Si2–F6 forms.", "unstable_mode_per_cm": "103i", "that_mode_mostly_changes": ["Si2–F6"], "free_energy_at_25_C_kJ_per_mol": {"ωB97M-V": -275.8, "PBE0-D3(BJ)": -280.9, "r²SCAN-D4": -290.7, "LC-ωPBE-D3(BJ)": -290.6, "CCSD(T)": -279.2, "ωB97M-V in C-PCM": -274.4}, "energy_without_thermal_terms_by_ωB97M-V_kJ_per_mol": -335.6, "centre": "Si2", "centre's_charge": 1.02, "centre's_neighbours": [{"atoms": "Si2–P3", "group": "PH₂(O), which leaves", "length_ang": 2.293, "bond_order": 0.81, "charge": 0.99}, {"atoms": "Si2–O1", "group": "OH", "length_ang": 1.653, "bond_order": 0.78, "charge": -0.91, "hydrogen_bonds_accepted": 0, "angle_from_the_leaving_atom": 114}, {"atoms": "Si2–F6", "group": "F", "length_ang": 2.475, "bond_order": 0.1, "charge": -0.73, "hydrogen_bonds_accepted": 1, "angle_from_the_leaving_atom": 72}, {"atoms": "Si2–H11", "group": "H", "length_ang": 1.475, "bond_order": 0.89, "charge": -0.17, "angle_from_the_leaving_atom": 108}, {"atoms": "Si2–H12", "group": "H", "length_ang": 1.487, "bond_order": 0.88, "charge": -0.18, "angle_from_the_leaving_atom": 104}]}, "intermediate 3", "saddle 5", "the products' complex"], "barrier_at_25_C_kJ_per_mol": {"ωB97M-V": 112.2, "PBE0-D3(BJ)": 85.3, "r²SCAN-D4": 54.2, "LC-ωPBE-D3(BJ)": 126.1, "CCSD(T)": 97.7, "ωB97M-V in C-PCM": 105.6}}, "net_reaction": {"about": "That bond's reaction with the neutral reagent, between separate molecules in the continuum with no explicit water, each at 1 mol/L but for water, which is pure. The path's own products may differ from these, as by taking up water. Against eight measured equilibria, ωB97M-V's net reactions are 28 kJ/mol (109%) too favourable for the four in which HF replaces a borate's OH, and 6 (47%) off on average for the rest.", "smiles": "OO + O[SiH2]P >> O + O[SiH2]OP", "free_energy_at_25_C_kJ_per_mol": {"ωB97M-V": -398.9, "PBE0-D3(BJ)": -376.8, "r²SCAN-D4": -383.6, "LC-ωPBE-D3(BJ)": -389.7, "CCSD(T)": -404.4, "ωB97M-V in C-PCM": -402.4}, "energy_without_thermal_terms_by_ωB97M-V_kJ_per_mol": -413.6}, "other_saddles_or_held_points": {"about": "These are the structures' own B3LYP-D4 energies, with no thermal terms, above the reactants' complex. None is on the paths above.", "list": [{"between": ["the products' complex", "an adduct, after the oxidant has split"], "is_a_saddle": true, "energy_kJ_per_mol": -317.8, "changing_bonds_ang": ["Si–P 2.51"]}, {"between": ["an intermediate with the bond whole, after the oxidant has split", "an adduct, after the oxidant has split"], "is_a_saddle": false, "energy_kJ_per_mol": -308.5, "changing_bonds_ang": ["Si–O 3.37"]}, {"between": ["intermediate 4", "an intermediate with the bond whole, after the oxidant has split"], "is_a_saddle": true, "energy_kJ_per_mol": -300.4, "changing_bonds_ang": ["O–H 1.13", "O–H 1.29"]}, {"between": ["the reactants' complex", "an intermediate with the bond whole, after the oxidant has split"], "is_a_saddle": true, "energy_kJ_per_mol": 67.4, "changing_bonds_ang": ["P–O 2.38", "O–O 1.69", "O–H 1.20", "F–H 1.15"]}]}, "starts_in_the_search": 9669, "series": ["SiH₂(OH) bound to a dopant, in which what changes is the group that leaves", "SiH₂(OH)–PH₂ with each etchant"], "structures_ang": {"the separate cluster": ["O -0.618 0.122 1.534", "Si -0.725 0.323 -0.113", "P 1.170 -0.097 -1.269", "H -0.340 -0.743 1.875", "H -1.784 -0.552 -0.681", "H -1.094 1.745 -0.291", "H 2.025 0.583 -0.359", "H 1.367 -1.383 -0.695"], "the reactants' complex": ["O -1.492 1.116 0.219", "Si -0.803 2.103 -0.920", "P 1.374 1.532 -1.195", "O 1.465 -1.738 -1.687", "O 0.219 -1.786 -2.406", "F 1.374 -0.922 2.535", "O -1.586 -1.537 -0.361", "O -0.415 1.116 2.636", "O 0.636 -2.457 0.860", "H -1.101 1.136 1.145", "H -1.513 1.847 -2.193", "H -0.952 3.528 -0.530", "H 1.689 2.584 -2.095", "H 1.860 2.175 -0.028", "H 1.626 -0.766 -1.592", "H -0.467 -1.720 -1.687", "H 1.057 -1.593 1.794", "H -1.667 -0.574 -0.142", "H -2.487 -1.888 -0.419", "H 0.069 1.939 2.807", "H 0.270 0.410 2.636", "H -0.288 -2.213 0.600", "H 1.131 -2.291 0.023"], "saddle 1": ["O -1.577 0.229 -2.348", "Si 0.007 0.139 -1.479", "P 1.225 1.285 -3.011", "O 2.550 -0.835 -0.513", "O 1.519 0.125 -0.202", "F -3.230 -0.548 -0.815", "O -1.907 -1.405 1.479", "O 0.612 -0.630 1.911", "O 0.593 1.366 3.662", "H -1.628 -0.232 -3.201", "H 0.064 -1.344 -1.450", "H -0.576 0.923 -0.365", "H 0.698 0.625 -4.153", "H 2.398 0.491 -2.936", "H 3.320 -0.260 -0.671", "H 1.073 -0.251 0.896", "H -2.543 -0.206 -1.535", "H -2.485 -1.196 2.229", "H -2.385 -1.074 0.688", "H 0.605 0.129 2.565", "H -0.343 -0.899 1.757", "H 1.358 1.333 4.259", "H 0.654 2.235 3.233"], "intermediate 1": ["O 0.491 -0.521 0.508", "Si -1.745 0.305 0.806", "P -1.486 0.868 -1.377", "O -3.652 2.075 1.174", "O -3.420 0.643 1.123", "F 2.430 1.302 -0.287", "O 1.023 -1.920 2.778", "O 2.392 0.331 -2.498", "O 0.961 -1.841 -1.861", "H 0.738 -1.008 1.335", "H -1.046 1.121 1.819", "H -1.881 -1.139 1.077", "H -2.367 1.981 -1.323", "H -0.309 1.640 -1.205", "H -4.126 2.239 0.338", "H 1.169 0.176 0.385", "H 2.422 0.928 -1.241", "H 0.466 -1.594 3.503", "H 1.931 -1.826 3.108", "H 1.878 0.873 -3.117", "H 1.867 -0.511 -2.371", "H 0.751 -1.500 -0.958", "H 1.513 -2.624 -1.718"], "saddle 2": ["O 0.491 -0.228 -1.844", "Si 1.698 0.404 -0.567", "P 3.153 1.117 1.197", "O 0.609 0.461 0.742", "O -0.959 0.119 0.486", "F -1.163 -2.255 0.797", "O -1.713 1.197 -1.974", "O -0.162 -2.738 -1.683", "O -1.928 1.394 2.628", "H -1.314 0.591 1.295", "H 2.543 -0.784 -0.841", "H 1.925 1.625 -1.374", "H 2.439 2.148 1.862", "H 2.950 0.132 2.200", "H 0.244 -1.214 -1.810", "H -0.348 0.299 -2.027", "H -1.074 -1.231 0.692", "H -1.801 0.952 -1.029", "H -2.465 0.778 -2.421", "H 0.617 -3.317 -1.672", "H -0.520 -2.765 -0.769", "H -1.618 2.313 2.657", "H -1.604 1.002 3.455"], "the products' complex": ["O -0.595 -1.548 -1.537", "Si -0.396 -2.549 -0.280", "P 2.742 0.272 -0.399", "O 0.115 0.413 2.290", "O 1.651 1.165 0.150", "F 0.869 -2.064 0.632", "O -2.486 0.531 1.439", "O -1.982 0.640 -1.264", "O -0.039 2.576 -1.466", "H 0.672 0.688 1.522", "H -1.552 -2.555 0.639", "H -0.023 -3.882 -0.785", "H 3.837 0.984 -0.917", "H 2.332 -0.561 -1.453", "H -0.257 3.408 -1.019", "H 0.349 -0.518 2.428", "H -2.224 0.631 -0.305", "H -2.898 -0.319 1.656", "H -1.558 0.459 1.781", "H -1.341 1.387 -1.354", "H 3.298 -0.594 0.555", "H -1.130 -0.691 -1.437", "H 0.615 2.129 -0.875"], "saddle 3": ["O -3.435 -0.537 0.952", "Si -3.320 0.177 -0.523", "P -1.459 -0.581 -1.599", "O 0.890 -0.852 -1.484", "O 2.554 -1.086 -1.494", "F 3.429 1.139 -1.346", "O 2.311 1.846 1.055", "O 0.944 -0.486 1.201", "O -1.391 -0.232 2.623", "H -2.675 -0.416 1.593", "H -4.557 -0.161 -1.262", "H -3.155 1.651 -0.435", "H -1.939 -1.821 -2.081", "H -1.585 0.156 -2.801", "H 0.844 -0.755 -0.486", "H 2.633 -1.435 -2.400", "H 3.055 0.174 -1.448", "H 3.002 1.974 1.723", "H 2.792 1.690 0.214", "H 1.467 0.360 1.235", "H 1.513 -1.155 1.614", "H -1.382 0.652 3.021", "H -0.536 -0.302 2.129"], "intermediate 2": ["O -0.456 2.112 -1.074", "Si -0.754 0.521 -1.728", "P -1.850 -0.216 0.199", "O 0.731 0.723 2.215", "O -1.679 0.617 1.534", "F -1.117 -1.194 -2.185", "O 1.802 -1.512 1.077", "O 0.589 -2.936 -0.959", "O 1.529 2.767 0.621", "H -1.220 2.704 -0.991", "H 0.689 0.232 -1.844", "H -1.641 0.957 -2.833", "H -3.237 -0.249 -0.022", "H -1.548 -1.563 0.471", "H 1.122 1.468 1.687", "H -0.672 0.694 1.847", "H -0.052 -2.376 -1.449", "H 1.116 -0.102 1.820", "H 1.328 -2.010 0.366", "H 0.057 -3.655 -0.587", "H 2.058 -2.184 1.726", "H 0.829 2.563 -0.054", "H 2.373 2.638 0.162"], "saddle 4": ["O -0.437 2.091 -1.126", "Si -0.755 0.474 -1.724", "P -1.906 -0.163 0.201", "O 0.659 0.713 2.201", "O -1.660 0.652 1.513", "F -1.111 -1.248 -2.166", "O 1.636 -1.614 1.340", "O 0.567 -2.923 -0.827", "O 1.519 2.652 0.612", "H -1.193 2.694 -1.063", "H 0.690 0.168 -1.793", "H -1.605 0.893 -2.864", "H -3.289 -0.116 -0.057", "H -1.703 -1.533 0.457", "H 1.079 1.437 1.648", "H -0.537 0.694 1.864", "H -0.072 -2.388 -1.347", "H 1.050 -0.148 1.871", "H 1.231 -2.048 0.547", "H 0.060 -3.690 -0.520", "H 2.586 -1.574 1.148", "H 0.824 2.489 -0.084", "H 2.368 2.490 0.171"], "intermediate 3": ["O -1.870 -1.045 0.750", "Si -0.907 -1.878 1.873", "P 1.099 -1.311 0.596", "O 1.766 0.088 0.444", "O 0.337 2.228 0.886", "F -2.261 -2.446 2.744", "O 2.191 0.819 -2.089", "O -1.523 1.197 -0.493", "O -0.415 0.738 -2.740", "H -1.095 1.020 -1.419", "H -0.422 -3.248 1.536", "H -0.334 -1.136 3.024", "H 1.038 -1.918 -0.690", "H 2.052 -2.195 1.177", "H 2.101 0.572 -1.126", "H 0.935 1.420 0.811", "H -0.622 1.416 -3.403", "H 0.567 0.810 -2.574", "H 2.558 1.716 -2.088", "H -1.663 0.300 -0.039", "H -0.811 1.688 0.083", "H 0.104 2.302 1.824", "H -2.823 -1.139 0.912"], "saddle 5": ["O -2.313 0.468 0.103", "Si -2.583 0.592 -1.529", "P -0.424 2.432 -1.149", "O 0.537 -1.508 1.104", "O 0.895 1.755 -0.576", "F -3.314 1.972 -2.025", "O 2.384 -3.008 2.177", "O 0.667 0.900 1.899", "O 1.170 -0.763 -1.227", "H -2.929 -0.126 0.563", "H -3.730 -0.343 -1.725", "H -1.539 0.102 -2.447", "H -0.634 3.588 -0.330", "H 0.005 3.192 -2.285", "H 0.594 -0.569 1.543", "H 0.782 -1.314 0.109", "H 0.780 1.301 0.977", "H 1.259 -2.096 1.504", "H 3.208 -3.001 1.663", "H 1.479 1.112 2.383", "H 2.127 -3.944 2.221", "H 0.511 -0.973 -1.907", "H 1.068 0.231 -1.047"], "saddle 6": ["O -1.608 0.319 1.013", "Si -2.597 0.494 -0.292", "P -1.313 0.778 -2.140", "O 0.653 -0.378 -1.657", "O 2.114 -1.089 -1.172", "F 1.312 -2.847 0.161", "O -0.735 -2.069 1.634", "O 2.832 0.922 0.372", "O 0.531 2.055 1.261", "H -1.249 -0.596 1.243", "H -3.419 -0.717 -0.526", "H -3.447 1.683 -0.059", "H -2.311 0.924 -3.139", "H -0.942 2.135 -2.004", "H 0.777 -0.579 -2.605", "H 2.419 -0.341 -0.565", "H 1.707 -1.988 -0.478", "H 0.047 -2.365 1.102", "H -0.449 -2.111 2.559", "H 3.347 0.638 1.143", "H 2.003 1.325 0.744", "H 0.564 2.371 2.176", "H -0.236 1.436 1.229"], "intermediate 4": ["O -1.630 -0.758 0.612", "Si -2.275 0.280 -0.479", "P -0.614 0.805 -1.979", "O 0.715 1.163 -1.315", "O 2.057 -1.020 -0.405", "F 2.434 -0.868 1.943", "O 0.014 -2.780 -0.424", "O -0.033 0.270 2.391", "O 0.568 2.573 1.035", "H -0.656 -2.164 -0.051", "H -3.349 -0.391 -1.239", "H -2.709 1.560 0.124", "H -0.484 -0.287 -2.864", "H -1.094 1.826 -2.828", "H 0.691 2.132 0.160", "H 1.626 -0.184 -0.725", "H 2.285 -0.924 0.900", "H 1.349 -1.714 -0.496", "H -0.328 -3.024 -1.298", "H -1.005 -0.385 1.325", "H 0.822 -0.210 2.356", "H 0.183 1.154 2.000", "H 1.434 2.946 1.257"], "saddle 7": ["O 2.347 0.720 -3.056", "Si 2.466 0.582 -1.413", "P 1.499 -1.319 -0.572", "O 0.629 -1.128 0.676", "O -1.023 2.298 -0.401", "F 0.049 0.668 -1.938", "O -1.664 -2.488 1.295", "O -2.600 -0.243 2.511", "O -0.477 0.960 1.651", "H -0.528 3.131 -0.443", "H 2.037 1.721 -0.580", "H 3.921 0.366 -1.199", "H 0.806 -1.953 -1.621", "H 2.523 -2.252 -0.295", "H -2.399 -1.112 2.071", "H -0.584 1.672 -1.083", "H -0.817 -2.073 0.999", "H 1.397 0.803 -3.273", "H -2.123 -2.735 0.478", "H -3.416 0.077 2.095", "H -1.348 0.568 2.016", "H -0.720 1.578 0.836", "H 0.025 0.161 1.249"]}, "run_times": ["search by a learned potential (OrbMol-v2) plus a model of solvation, 3 runs (15 to 23 atoms): 148 to 1,225 s each on 16 vCPUs (AMD EPYC, Intel Xeon).", "convergence of saddles, with the descents to their ends, by B3LYP-D4 in C-PCM water, in PySCF, 13 runs (23 atoms): 163 to 789 s each on 8 vCPUs (AMD EPYC).", "relaxation of the lowest candidates by B3LYP-D4 in C-PCM water, in PySCF, 8 runs (23 atoms): 52 to 376 s each on 8 vCPUs (AMD EPYC, Intel Xeon).", "search by a learned potential (OrbMol-v2) plus a model of solvation (23 atoms): 252 s on 32 vCPUs (Intel Xeon).", "vibrations by B3LYP-D4 in C-PCM water, in PySCF, 13 runs (23 atoms): 525 to 832 s each on 16 vCPUs (AMD EPYC, Intel Xeon).", "def2-TZVPD single points in PySCF, in four functionals in SMD water, and in ωB97M-V also in C-PCM and a vacuum, 21 runs (3 to 23 atoms): 18 to 783 s each on 4 vCPUs (AMD EPYC, Intel Xeon).", "search by a learned potential (OrbMol-v2) plus a model of solvation, 4 runs (3 to 9 atoms): 10 to 128 s each on 4 vCPUs (AMD EPYC).", "relaxation of the lowest candidates by B3LYP-D4 in C-PCM water, in PySCF, 6 runs (3 to 15 atoms): 17 to 161 s each on 4 vCPUs (AMD EPYC, Intel Xeon).", "vibrations by B3LYP-D4 in C-PCM water, in PySCF, 6 runs (3 to 15 atoms): 7 to 336 s each on 4 vCPUs (AMD EPYC, Intel Xeon)."]}